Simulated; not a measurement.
{"formula": "BaHo2ZnO5", "space_group": "Pnma", "property": "the electronic and static permittivities, Born charges and optical vibrations at Γ", "method": {"name": "the dielectric response, starting from the crystal as relaxed in B3LYP", "program": "our DFT code", "run_in": "B3LYP", "by_quantity": ["birefringence: B3LYP, of the electrons alone, at long wavelengths; in size", "refractive index: B3LYP, of the electrons alone, at long wavelengths"], "in_general": "Perturbation theory gives the electronic permittivity and, except in most magnets, the Born charges. Where it can't take the ground state's functional, another stands in. Harmonic vibrations give the ions' part. Against measurements, r²SCAN's electronic permittivity was typically 5% off (HSE06's 2%), at worst 31% high or 66% low, and the top frequency 3%. Across 120 crystals, r²SCAN's static permittivity was typically 4% off below 20, and 21% above. Our DFT code gives the electrons' response and force constants. A repeat uses VASP. Our own scripts take slopes where runs give only forces or Berry phases, impose symmetry and sum rules, find the modes, and apply Gonze and Lee's formulas.", "caveats": ["Our DFT code calculated the response to a field and the vibrations at Γ by perturbation theory in B3LYP, for the relaxed crystal. The force constants come from a coarser k-mesh than usual, and are corrected by the change that r²SCAN shows between the two. The field's k-mesh was a little too coarse. So the response is corrected by two thirds of the change that r²SCAN shows from that mesh to a converged one, since HSE06's electronic permittivity changed by about that share in our tests.", "Our PAW files hold the 4f electrons of Ho in the core, as those of a trivalent ion, so its 4f moments and levels are left out unless a method treats that shell by name."]}, "values": {"electronic_permittivity": 3.95, "static_permittivity": 21.2, "refractive_index": 1.988, "birefringence": 0.017, "lowest_optical_vibration_at_Γ_in_cm⁻¹": 47, "highest_vibration_at_Γ_without_the_longitudinal_shift_in_cm⁻¹": 598, "highest_vibration_at_Γ_with_the_longitudinal_shift_in_cm⁻¹": 598}, "structure": {"cell": {"a": 12.394, "b": 5.736, "c": 7.135}, "sites": [["Ba", "4c", 0.1021, 0.25, 0.0777], ["Ho", "4c", 0.2082, 0.25, 0.618], ["Ho", "4c", 0.4259, 0.25, 0.8985], ["Zn", "4c", 0.351, 0.25, 0.3085], ["O", "4c", 0.3999, 0.25, 0.5741], ["O", "8d", 0.067, 0.5018, 0.6611], ["O", "8d", 0.2249, 0.0008, 0.357]], "relaxed_in": "B3LYP", "starting_structure": "a measured one from the Crystallography Open Database"}, "notes_on_the_results": {"notes": ["Our DFT code calculated the response to a field and the vibrations at Γ by perturbation theory in B3LYP, for the relaxed crystal. The force constants come from a coarser k-mesh than usual, and are corrected by the change that r²SCAN shows between the two. The field's k-mesh was a little too coarse. So the response is corrected by two thirds of the change that r²SCAN shows from that mesh to a converged one, since HSE06's electronic permittivity changed by about that share in our tests. Uncorrected, its mean is 3.91.", "Electronic permittivity ε∞, with the ions held: 3.98 along a, 3.96 along b and 3.91 along c, with a mean of 3.95. Well below the gap and above the vibrations, the mean gives a refractive index of 1.988, and the birefringence is 0.017.", "Born charges in e, as means over directions, with their range over an element's sites: Ba +2.74, Ho +3.66 to +3.79, Zn +2.12, O −2.49 to −2.43.", "Static permittivity, with the ions free and the cell held: 19.9 along a, 23.6 along b and 20.2 along c, with a mean of 21.2. Of the 17.3 that the ions add to the mean, 2.44 comes from the vibration at 201 cm⁻¹ (kinetic energy 86% O and 13% Zn), 2.22 from that at 261 cm⁻¹ (74% O, 14% Ho and 11% Zn) and 1.94 from that at 278 cm⁻¹ (75% O and 21% Zn). The lowest vibration that adds 0.1 or more is at 65 cm⁻¹ (68% Ba and 27% Ho), and adds 0.33. The polar vibrations' mean frequency, weighted by what each adds and taken over inverse squares, is 145 cm⁻¹.", "Optical vibrations at Γ, without the longitudinal shift, run from 47 to 598 cm⁻¹, and number 105. The lowest one's kinetic energy is 52% Ho, 22% O and 18% Ba, and the highest one's 99% O. With the field that a long polar wave brings, the polar vibrations reach 596 cm⁻¹ at most, so the highest frequency is still the 598 of one that isn't polar."]}, "run_times": {"this_calculation": ["Our DFT code, B3LYP DFPT Γ-point phonons with their ground state (36 atoms, 8 k-points): 32 min on 32 vCPUs (Intel Xeon).", "Our DFT code, r²SCAN DFPT Γ-point phonons with their ground state, 2 runs (36 atoms): 8.1 min (16 k-points) and 15 min (8 k-points) on 16 vCPUs.", "Our DFT code, B3LYP single point (36 atoms, 6 k-points): 84 s on 16 vCPUs (AMD EPYC).", "Our DFT code, B3LYP DFPT permittivity and Born charges with their ground state (36 atoms, 6 k-points): 7.8 min on 16 vCPUs (AMD EPYC).", "Our DFT code, r²SCAN DFPT permittivity and Born charges with their ground state, 2 runs (36 atoms): 4.2 min (6 k-points) and 5.0 min (16 k-points, 72-point k-mesh for the field's response in a reduced basis) on 16 vCPUs.", "Together these used 28 vCPU-hours."]}}